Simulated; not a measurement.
{"formula": "BaAg2", "space_group": "P6/mmm", "property": "surface energy and work function", "of": {"face": "(1 0 -1 1)", "termination": "Ag, with Ba at 0.50 Å beneath it as cut"}, "method": {"name": "r²SCAN on a slab", "program": "dft", "known_error": "In our r²SCAN tests, work functions were 0.2 eV too low on average and up to 0.7 (37 faces of 16 crystals), and five elements' mean surface energies within 21% of measurement; compounds' are untested."}, "notes": ["The surface stress is rough: in our test on one face of a metal, it went from 0.8 to 1.9 N/m with the mesh and the thickness.", "The cut breaks 20.4 Ba–Ag (3.55 Å) and 3.4 Ag–Ag (2.81 Å) bonds per nm², for the two new faces together.", "The slab is bare and stoichiometric. A learned potential (PET-OMat) chose its cut and starting positions, from which r²SCAN relaxed it. A reconstruction may have been missed, and no other thickness was tried."], "caution": "The crystal's structure or ground state is in some doubt; see the notes after the results.", "structure": {"cell": {"a": 4.859, "c": 4.363}, "sites": [["Ba", "1a", 0, 0, 0], ["Ag", "2d", "1/3", "2/3", 0.5]], "relaxed_in": "r²SCAN", "starting_structure": "a measured one from the Crystallography Open Database", "slab": {"atoms": 15, "thickness_A": 15.1, "surface_cell": {"a": 4.86, "b": 6.53, "gamma": 68.2}}}, "values": {"surface_energy_J_per_m2": 0.52, "work_function_eV": 2.76, "tensile_surface_stress_averaged_over_directions_N_per_m": 0.2, "outer_atoms_move_out_from_slab_middle_A": {"Ag": -0.21}}, "ground_state": {"method": "r²SCAN", "program": "dft", "energy_above_hull_meV_per_atom": 0, "magnetic_order": "none"}, "notes_on_the_results": {"notes": ["The remaining notes are on the crystal's structure and ground state.", "The crystal's relaxation moved far from the starting structure.", "Its volume ends 6% larger than in the measured structure from which it began, which is beyond the usual error.", "The crystal's relaxation began in space group Imma with 6 atoms in the primitive cell, and ended within 0.03 Å of the higher symmetry of space group P6/mmm."]}, "run_times": {"this_property": ["The learned potential PET-OMat, first guess at the structure, which DFT may not use (3 atoms): 8 s on 4 vCPUs (AMD EPYC).", "The learned potential PET-OMat, screening and relaxations of candidate slabs, 3 runs (at most 112 atoms): from 22 s (1 face) to 75 s (12 faces) on 16 vCPUs (Intel Xeon), summing to 2.0 min.", "r²SCAN relaxation in a fixed cell, 4 runs (cell with vacuum): from 12 s (12 atoms, 64 k-points, 4 steps) to 39 s (24 atoms, 40 k-points, 4 steps) on 16 vCPUs (AMD EPYC), summing to 97 s.", "r²SCAN single point, 4 runs: from 16 s (6 atoms, 1,260 k-points) to 41 s (24 atoms, 84 k-points, cell with vacuum) on 16 vCPUs (AMD EPYC), summing to 1.7 min.", "r²SCAN single point, 4 runs: from 11 s (3 atoms, 2,160 k-points) to 87 s (3 atoms, 3,168 k-points) on 4 vCPUs (AMD EPYC), summing to 2.6 min.", "Together these used 97 vCPU-minutes.", "These runs were for 4 cuts of its faces together."]}}